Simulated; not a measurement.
{"formula": "ZrFeRu2C", "space_group": "P4/mmm", "property": "plasma frequency and Fermi velocity", "method": {"name": "r²SCAN", "program": "The DFT code and BoltzTraP2 26.3.1", "known_error": "In our tests on 28 metals, its plasma frequencies missed the measured ones by 13% in the median and were mostly too high, most of all in the magnets Fe and FeSn, at 1.7 and 2.6 times the measured."}, "notes": ["BoltzTraP2 interpolated the bands from 165 irreducible k-points. The sums over the Fermi surface are at 300 K, without spin–orbit coupling. The plasma frequency is Drude's, unscreened. All electrons are taken to have one mean free path λ, which isn't calculated. Correlations that make electrons heavier are left out.", "These are the figures of the magnetic order that is given, and can change much with that order.", "The remaining notes are on the crystal's structure and ground state.", "r²SCAN puts the magnetic metals Cr, Fe and Co too low in energy beside many of their compounds, so one that has been made can seem unstable, most of all where that element is among its competing phases.", "r²SCAN can give a metal moments that are too large, or that the real one lacks, and can choose the wrong order."], "values": {"plasma_frequency_eV": 3.53, "rms_fermi_velocity_1e5_m_per_s": 5.12, "resistivity_times_mean_free_path_1e-16_ohm_m2": 20.9, "lowest_plasma_frequency_eV": 2.95, "highest_plasma_frequency_eV": 4.46, "resistivity_times_mean_free_path_along_best_axis_1e-16_ohm_m2": 13.6, "resistivity_times_mean_free_path_along_worst_axis_1e-16_ohm_m2": 28.4}, "structure": {"cell": {"a": 4.087, "c": 3.898}, "sites": [["Zr", "1a", 0, 0, 0], ["Fe", "1c", 0.5, 0.5, 0], ["Ru", "2e", 0, 0.5, 0.5], ["C", "1d", 0.5, 0.5, 0.5]], "relaxed_in": "r²SCAN", "starting_structure": "a calculated one from the Alexandria database"}, "ground_state": {"method": "r²SCAN", "program": "dft", "energy_above_hull_meV_per_atom": 127, "magnetic_order": "antiferromagnetic"}, "notes_on_the_results": {"notes": ["The plasma frequency is 2.95 eV in the ab plane and 4.46 along c, with a root mean square of 3.53. On their own k-mesh, these sums have 0.24 states per eV and atom at the Fermi level.", "The resistivity times λ is 28.4 × 10⁻¹⁶ Ω m² in the ab plane and 13.6 along c, with a harmonic mean of 20.9."]}, "run_times": {"this_property": ["r²SCAN single point with band energies, 3 runs (10 atoms, 648 k-points, spin-polarised): from 9 s (bands at 69 k-points) to 59 s (bands at 165 k-points) on 16 vCPUs (Intel Xeon), summing to 91 s.", "BoltzTraP2, band interpolation and Boltzmann transport, 2 runs (10 atoms, 12 bands): 4 s (69 irreducible k-points) and 5 s (165 irreducible k-points) on 4 vCPUs (AMD EPYC).", "Together these used 25 vCPU-minutes."]}}